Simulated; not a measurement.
{"formula": "K2Ce2PuSe6", "space_group": "C2/m", "property": "orbital make-up of the electronic states", "method": {"name": "r²SCAN+rVV10, with Löwdin's projections of the states", "program": "our DFT code", "known_error": "In our tests on 61 crystals, our DFT code and VASP agreed within 0.05 eV on a centre and 1 point on a share nine times in ten, but another choice of orbitals often changes a share by 10 to 60% of itself, and typically moves a centre by 0.1 eV, or by 0.3 for an early metal's d and 0.7 for a metal's p."}, "notes": ["Our DFT code projects the states on free atoms' orbitals, made orthogonal by Löwdin's method, and our own script averages over energy, so counts and shares are approximate.", "A shell's centre is the mean energy of the middle 80% of its filled states, over all its element's atoms, and its marks are the means around their 10% and 90% points. Its count includes its share of the bonds, so a formally empty shell has one too.", "Energies are from the Fermi level, and states are counted down to −12 eV, or −17 for K 3p, Ce 5d, Pu 6d and Se 4p. A shell may have gaps between its marks, so its centre is a mean and needn't be a level. Weight in a distant band can pull a mark far out, and the centre too.", "In reality the 5f states of Pu are much changed by spin–orbit coupling and by correlation, which are left out, so their figures are only a rough guide.", "Densities of states are of both spins, and are converged to about 5%, except beside narrow peaks and in dips. Those at the Fermi level are averaged over about 0.1 eV, so beside a steep edge they take in its tail.", "The empty d shell of K isn't projected on, though those of Ca, Sr and Ba are. So the other atoms' figures take in part of that weight, and can read up to about a fifth higher than they would beside one of those three.", "Most metals' empty p shells aren't projected on, so their neighbours' counts and shares take in part of that weight.", "The d shells of Ce and Pu are wide enough to take in part of the neighbours' states, so their weight in the filled states and at the Fermi level can be too high.", "These states are calculated without spin–orbit coupling, which would split Ce 4f and Se 4p.", "The remaining notes are on the crystal's structure and ground state.", "r²SCAN leaves the 4f electron of trivalent Ce at the Fermi level, which can make an insulator a metal. A partly filled 4f shell has several states in r²SCAN, and a calculation can end in one that is up to 0.1 eV per atom above the lowest.", "A partly filled 5f shell has several states in r²SCAN, and a calculation can end in one that is up to 0.1 eV per atom above the lowest, with another gap and another ranking of the magnetic orders.", "r²SCAN+rVV10 can give a metal moments that are too large, or that the real one lacks, and can choose the wrong order."], "caution": "The crystal's structure or ground state is in some doubt; see the notes after the results.", "structure": {"cell": {"a": 7.397, "b": 12.827, "c": 7.981, "beta": 108.07}, "sites": [["K", "4g", 0, 0.1675, 0], ["Ce", "4h", 0, 0.334, 0.5], ["Pu", "2c", 0, 0, 0.5], ["Se", "4i", 0.2591, 0, 0.2941], ["Se", "8j", 0.2327, 0.1661, 0.7055]], "relaxed_in": "r²SCAN+rVV10", "starting_structure": "a calculated one from the Alexandria database"}, "values": {"filled_shells": {"K 3p": {"electrons_per_atom": 6.0, "centre_eV": -13.86, "lower_mark_eV": -13.9, "upper_mark_eV": -13.7}, "Ce 5d": {"electrons_per_atom": 1.9, "centre_eV": null, "lower_mark_eV": null, "upper_mark_eV": -1.8}, "Ce 4f": {"electrons_per_atom": 1.1, "centre_eV": -0.55, "lower_mark_eV": -1.9, "upper_mark_eV": 0.0}, "Pu 6d": {"electrons_per_atom": 2.1, "centre_eV": null, "lower_mark_eV": null, "upper_mark_eV": -2.0}, "Pu 5f": {"electrons_per_atom": 5.2, "centre_eV": -1.23, "lower_mark_eV": -2.2, "upper_mark_eV": -0.3}, "Se 4p": {"electrons_per_atom": 4.6, "centre_eV": -2.21, "lower_mark_eV": -3.2, "upper_mark_eV": -1.3}}, "states_at_the_fermi_level_per_eV_per_atom": 1.27, "mean_states_per_eV_per_atom_in_ranges_from_the_fermi_level": {"−1.5 to 0 eV": 0.62, "−0.3 to 0 eV": 0.61, "0 to 0.3 eV": 0.3, "0 to 1.5 eV": 1.22}, "shares_at_the_fermi_level_percent": {"Ce 4f": 70, "Pu 5f": 28, "Se 4p": 2}, "states_at_the_fermi_level_per_eV_per_atom_of_its_element": {"Ce 5d": 0.031, "Ce 4f": 4.87, "Pu 6d": 0.008, "Pu 5f": 3.93, "Se 4p": 0.037}}, "ground_state": {"method": "r²SCAN+rVV10", "program": "our DFT code", "energy_above_hull_meV_per_atom": 38, "magnetic_order": "antiferromagnetic", "kind_of_order_is_decided_in_this_method": false}, "notes_on_the_results": {"notes": ["Part of Ce 5d lies far down, among the s bands, which pull its lower mark down to −11.0 eV, and can pull its centre too, which comes out at −3.30 eV, so neither is given as a value.", "Part of Pu 6d lies far down, among the s bands, which pull its lower mark down to −12.3 eV, and can pull its centre too, which comes out at −4.14 eV, so neither is given as a value.", "Within 1.5 eV of the Fermi level the density of states, per eV and atom and averaged over about 0.1 eV, is highest (4.74) at +1.45 eV. Unaveraged, it is under 0.002, as in a gap or a very light band, from about −0.63 to −0.12 eV.", "The remaining notes are on the crystal's structure and ground state.", "The ground state's moments on plutonium are the spins alone, without the orbital moments that spin–orbit coupling brings. The real moments on plutonium, and their order, may be quite different, or they may vanish.", "The magnetic order is undecided, since the lowest states are too close to rank with confidence.", "In its magnetic order, a distortion strains the crystal by up to 0.4% and shifts atoms by up to 0.01 Å, which is averaged out in the structure that is given.", "The ground state's Fermi level lies less than 0.1 eV below a gap of about 0.5 eV, with 2 holes between them for every 22 atoms. r²SCAN puts the filled 5f levels of plutonium too high and the empty ones too low, which can close a gap."]}, "run_times": {"this_property": ["Our DFT code, r²SCAN+rVV10 single point with density of states, with its SCF unconverged (22 atoms, 80 k-points, 480-point k-mesh for the density of states, spin-polarised): 14 min on 16 vCPUs (Intel Xeon).", "Our DFT code, r²SCAN+rVV10 single point with density of states (22 atoms, 80 k-points, 480-point k-mesh for the density of states, spin-polarised): 49 min on 32 vCPUs (Intel Xeon).", "Together these used 30 vCPU-hours."]}}